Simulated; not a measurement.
{"formula": "TaVRu", "space_group": "P4/nmm", "property": "optical response and colour of a metal", "method": {"name": "r²SCAN", "program": "dft", "known_error": "In our tests on 21 metals, its reflectance near 633 nm missed the measured one by 4 percentage points in the median, but by 19 to 28 in copper, TiN and AuAl₂, and in an earlier test by 38 in VN."}, "notes": ["The spectrum is that of independent particles, without local fields or spin–orbit coupling. The free electrons' damping isn't calculated, but taken as 0.1 eV. The transitions between bands are smeared by 0.1 eV, and their lifetimes, which would smooth peaks and dips, are left out.", "A reflectance is a flat surface's at normal incidence, and the colour is that of its mirror reflection in daylight. They and ε are means over polarisations. The film is free-standing and has that mean ε, and the sunlight is AM1.5G. The sphere is far smaller than the wavelength, and a value for a range is a mean over photon energy. The dip is the lowest clear local minimum from 390 to 750 nm, and its place is only rough.", "These are the figures of the magnetic order that is given, and can change much with that order. The plasma energy and colour can be far off if the moments are false.", "The lowest plasmon is taken as the first energy at which ε₁ rises through zero with an ε₂ under 2, or under 5 if that zero is sharp. The strongest peak of energy loss can lie far higher. Over 8 eV ε₁ often grazes zero, so the plasmon can be many eV wide, and another zero could have counted. Its energy hasn't been tested against measurement."], "caution": "The crystal's structure or ground state is in some doubt; see the notes after the results.", "structure": {"origin_choice": 2, "cell": {"a": 3.074, "c": 9.482}, "sites": [["Ta", "2c", 0.25, 0.25, 0.0971], ["V", "2c", 0.25, 0.25, 0.428], ["Ru", "2c", 0.25, 0.25, 0.736]], "relaxed_in": "r²SCAN", "starting_structure": "a calculated one from the Alexandria database"}, "values": {"unscreened_plasma_energy_of_free_electrons_eV": 4.28, "least_unscreened_plasma_energy_over_polarisations_eV": 3.16, "polarisation_of_plasmon_and_onset": "across c", "lowest_plasmon_eV": 10.7, "interband_onset_eV": null, "reflectance_percent": {"450 nm": 58, "550 nm": 59, "633 nm": 58, "650 nm": 58}, "permittivity_at_633_nm": {"ε1": 9.1, "ε2": 33}, "dip_in_reflectance": {"wavelength_nm": 450, "reflectance_percent": 58}, "interband_ε2": {"0.5 eV": 82, "0.75 eV": 53, "1 eV": 42, "1.25 eV": 38, "1.5 eV": 34, "2 eV": 33, "3 eV": 28, "5 eV": 12}, "colour_CIELAB": {"L*": 81, "a*": -1, "b*": 1, "C*": 1}, "sunlight_absorbed_by_an_opaque_piece_percent": 39, "daylight_through_a_10_nm_film_percent": 12, "width_of_hyperbolic_range_eV": 0.0, "absorption_of_a_small_sphere_in_water_um2_per_um3": {"400 to 700 nm": 8.1, "700 to 1350 nm": 3.6}, "mean_interband_ε2_from_800_to_2500_nm": 47}, "ground_state": {"method": "r²SCAN", "program": "dft", "energy_above_hull_meV_per_atom": 56, "magnetic_order": "ferromagnetic", "kind_of_order_is_decided_in_this_method": false}, "notes_on_the_results": {"notes": ["The free electrons' plasma energy is 4.28 eV (4.7 across c and 3.2 along c). The plasmon is given for light polarised across c, where the crystal conducts best. That polarisation's ε₁ first rises through zero at 1.22 eV, but with an ε₂ of 36 that is too damped to count as a plasmon. The lowest zero that is sharp, or has little loss, is the plasmon at 10.70 eV.", "For light polarised across c, the ε₂ of the transitions between bands is already over 1 at 0.3 eV, the lowest energy that is looked at, so no onset is given. A clear window, in which it stays under 1 just above the plasmon, is looked for only where the plasmon lies under 5 eV.", "At 633 nm, depending on the polarisation, it reflects 57% across c and 61% along c, a contrast of 3 points by the unrounded values.", "The absorption of a small sphere of it in water has no strong, clear peak between 0.5 and 5 eV, but rises to 41 μm² per μm³ by 5 eV. The sphere's plasmon needs ε₁ near −3.5 and a small ε₂.", "From 0.40 eV to 1.22 eV, ε₁ is negative for one polarisation and positive for another. But to count as hyperbolic it has to be larger in size than ε₂ in both, and no such range is 0.05 eV wide. Within that stretch it comes nearest at 0.74 eV, where ε is −18 + 61i across c and 14 + 50i along c.", "The remaining notes are on the crystal's structure and ground state.", "The magnetic order is undecided, since the lowest states are too close to rank with confidence. DFT often gives a metal weak moments that the real one lacks, so this one's may not be real."]}, "run_times": {"this_property": ["r²SCAN single point with independent-particle optics (6 atoms, 1,024 k-points, 102 bands, k·p interpolation between the k-points, spin-polarised): 2.6 min on 4 vCPUs (AMD EPYC)."]}}